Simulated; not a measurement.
{"formula": "Ag5AuTe3", "space_group": "C2/c", "property": "Mössbauer parameters", "of": {"nucleus": "197Au"}, "method": {"name": "r²SCAN", "program": "dft", "known_error": "Those of linear gold(I) were 11 to 38% too small, and those of square-planar gold(III) up to 1.9 mm/s off, most of all where the measured one is near zero."}, "notes": ["Spin–orbit coupling is left out, which can move the gradients at and beside Au and Te. In our tests it moved some heavy elements' by next to nothing, and Bi's in Bi₂Se₃ by over half.", "The remaining notes are on the crystal's structure and ground state.", "r²SCAN puts Cu's and Ag's filled d levels too high, so such a compound's gap is typically 0.6 to 1.1 eV too narrow, and can close."], "structure": {"cell": {"a": 14.924, "b": 6.066, "c": 9.98, "beta": 104.74}, "sites": [["Ag", "4e", 0, 0.2425, 0.25], ["Ag", "8f", 0.1635, 0.2492, 0.636], ["Ag", "8f", 0.1686, 0.239, 0.1442], ["Au", "4e", 0, 0.7325, 0.25], ["Te", "4a", 0, 0, 0], ["Te", "8f", 0.1676, 0.4992, 0.8811]], "relaxed_in": "r²SCAN", "starting_structure": "a calculated one from the Alexandria database"}, "values": {"sites": {"Au": {"isomer_shift_mm_per_s": null, "quadrupole_splitting_mm_per_s": -0.73, "Vzz_1e21_V_per_m2": -6.83, "asymmetry": 0.18, "Vzz_axis": "at 30° to its shortest bond (to Te)"}}}, "ground_state": {"method": "r²SCAN", "program": "dft", "energy_above_hull_meV_per_atom": 73, "magnetic_order": "none"}, "notes_on_the_results": {"notes": ["The parameters are for atoms at rest. Velocities are for the γ ray of 77.3 keV. The splitting has the sign of eQVzz, for the ground level's tabulated quadrupole moment Q of +547 mb (Stone, IAEA, INDC(NDS)-0833, 2021).", "At Au the isomer shift comes out as −1.01 mm/s.", "By Löwdin's projections in the DFT code, Au's d orbitals hold 9.83 electrons, and dxy + dx²−y² − (dxz + dyz)/2 − dz² is +0.02, with z along the axis of Vzz. These counts move charge from anions to cations, so they compare only between sites with like neighbours, and to about 0.03 electron. A positive imbalance makes Vzz more positive, but uneven p orbitals, which aren't counted, often outweigh it.", "The isomer shift is against a source in Pt, from the density at the nucleus by a straight line that is fitted to the measured shifts of 12 sites. It misses those by nearly a fifth of their range, so the shift isn't given as a value."]}, "run_times": {"this_property": ["r²SCAN single point with electric field gradients (18 atoms, 512 k-points): 86 s on 16 vCPUs (Intel Xeon).", "r²SCAN single point with electric field gradients on a coarser k-mesh as a check (18 atoms, 240 k-points): 76 s on 16 vCPUs (Intel Xeon).", "r²SCAN single point (18 atoms, 240 k-points): 46 s on 16 vCPUs (AMD EPYC).", "Together these used 55 vCPU-minutes."]}}